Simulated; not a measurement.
{"formula": "BaYAgTe2S", "space_group": "Cmcm", "property": "phonon spectrum", "method": {"name": "harmonic phonons by finite displacements in r²SCAN+rVV10", "program": "The DFT code for the forces and phonopy 4.13 for the interpolation, with our own scripts for the force constants and sums", "known_error": "In our tests of r²SCAN on insulators without moments, the highest optical frequency at Γ, without any longitudinal shift, was typically 1.3% from the measured one (91 crystals) and the entropy at 298 K 1.2% (62), with nine in ten within about 6 and 4%, but one soft polar mode was 30% too low."}, "notes": ["The force constants are from frozen waves at 6 distinct wavevectors, on a superlattice that is at least 8 Å across.", "The LO–TO splitting is from Born charges and ε∞ found by perturbation theory with r²SCAN.", "The optical frequencies at Γ are without the shift of the longitudinal modes.", "On a superlattice under 10 Å across the displacements may be off by 5% or more, since it has few of the long waves on which they rest.", "The sums over the modes are given whether or not the crystal survives to each temperature, and leave out anharmonicity and thermal expansion.", "An instability between the calculated wavevectors could be missed, as could a weak one to a uniform strain.", "The Debye temperature is that of a Debye spectrum with the same mean frequency, and can lie far from the usual one, which rests on the sound waves.", "The dispersion's lines are in the reciprocal axes of the conventional cell, and run from Γ up to the wave that doubles the primitive cell. A point with * is interpolated, which is least sure for the lowest branches, and can make a real mode imaginary. At ζ = 0 the longitudinal modes have their shift for that direction. On a superlattice under 10 Å across, a low mode with * can be off by half or more, as one was in our test of HfVGe.", "Wavevectors q are in the reciprocal axes of the conventional cell. After ≡ comes the shortest equivalent one.", "The values leave out spin–orbit coupling.", "The remaining notes are on the crystal's structure and ground state.", "r²SCAN+rVV10 puts Cu's and Ag's filled d levels too high, so such a compound's gap is typically 0.6 to 1.1 eV too narrow, and can close.", "With spin–orbit coupling a gap in r²SCAN+rVV10 is usually too narrow, so it needn't be nearer the real one than the gap without."], "structure": {"cell": {"a": 4.404, "b": 14.74, "c": 10.723}, "sites": [["Ag", "4c", 0, 0.4791, 0.25], ["Ba", "4c", 0, 0.7298, 0.25], ["Y", "4a", 0, 0, 0], ["Te", "8f", 0, 0.3577, 0.0528], ["S", "4c", 0, 0.0692, 0.25]], "relaxed_in": "r²SCAN+rVV10", "starting_structure": "a calculated one from the Open Quantum Materials Database"}, "values": {"has_imaginary_modes": false, "highest_frequency_cm-1": 265, "optical_frequencies_at_gamma_cm-1": [52, 52, 53, 57, 61, 62, 63, 75, 77, 77, 79, 90, 92, 96, 96, 99, 106, 119, 120, 130, 131, 133, 145, 146, 154, 163, 171, 176, 212, 214, 224, 238, 239], "highest_longitudinal_frequency_at_gamma_cm-1": 261, "frequencies_at_zone_boundary_cm-1": {"q = (0, 0, 1/2)": [31, 31, 33, 33, 56, 56, 57, 57, 62, 62, 70, 70, 82, 82, 96, 96, 97, 97, 104, 104, 114, 114, 132, 132, 145, 145, 151, 151, 169, 169, 210, 210, 225, 225, 238, 238], "q = (1, 0, 0) ≡ (0, 1, 0)": [41, 42, 45, 47, 47, 48, 56, 58, 59, 63, 67, 77, 77, 81, 88, 88, 90, 95, 96, 116, 122, 127, 131, 133, 133, 139, 143, 155, 166, 170, 182, 215, 218, 234, 237, 240], "q = (1, 0, 1/2) ≡ (0, 1, 1/2)": [43, 43, 46, 46, 50, 50, 53, 53, 66, 66, 72, 72, 85, 85, 88, 88, 93, 93, 106, 106, 119, 119, 132, 132, 136, 136, 147, 147, 173, 173, 201, 201, 227, 227, 238, 238], "q = (1/2, 1/2, 0)": [51, 55, 55, 58, 62, 70, 70, 70, 75, 76, 77, 79, 82, 87, 90, 92, 98, 103, 108, 110, 114, 132, 132, 136, 136, 142, 142, 142, 164, 169, 170, 211, 211, 214, 257, 265], "q = (1/2, 1/2, 1/2)": [53, 53, 60, 60, 63, 63, 71, 71, 75, 75, 80, 80, 86, 86, 93, 93, 102, 102, 110, 110, 115, 115, 135, 135, 138, 138, 143, 143, 169, 169, 192, 192, 213, 213, 260, 260]}, "dispersion_cm-1": {"(ζ, 0, 0)": {"ζ = 0": [0, 0, 0, 52, 52, 53, 58, 61, 62, 63, 75, 77, 79, 79, 90, 92, 96, 96, 99, 106, 119, 120, 130, 131, 145, 146, 154, 163, 165, 171, 177, 212, 214, 224, 238, 261], "ζ = 1/2*": [51, 54, 55, 60, 61, 69, 70, 72, 73, 77, 78, 79, 83, 88, 88, 89, 99, 107, 108, 108, 114, 131, 134, 135, 136, 141, 142, 142, 165, 168, 170, 211, 211, 214, 257, 265], "ζ = 1": [41, 42, 45, 47, 47, 48, 56, 58, 59, 63, 67, 77, 77, 81, 88, 88, 90, 95, 96, 116, 122, 127, 131, 133, 133, 139, 143, 155, 166, 170, 182, 215, 218, 234, 237, 240]}, "(0, ζ, 0)": {"ζ = 0": [0, 0, 0, 52, 52, 53, 57, 61, 62, 63, 75, 77, 77, 79, 92, 96, 96, 99, 106, 106, 119, 123, 130, 131, 133, 145, 146, 154, 163, 176, 176, 212, 224, 236, 238, 239], "ζ = 1/2*": [24, 26, 37, 48, 51, 54, 55, 57, 61, 65, 65, 76, 77, 85, 86, 90, 98, 99, 102, 110, 119, 126, 131, 131, 133, 142, 144, 155, 165, 173, 179, 214, 221, 235, 237, 240], "ζ = 1": [41, 42, 45, 47, 47, 48, 56, 58, 59, 63, 67, 77, 77, 81, 88, 88, 90, 95, 96, 116, 122, 127, 131, 133, 133, 139, 143, 155, 166, 170, 182, 215, 218, 234, 237, 240]}, "(0, 0, ζ)": {"ζ = 0": [0, 0, 0, 52, 52, 55, 57, 61, 62, 63, 75, 77, 77, 82, 90, 92, 96, 98, 99, 106, 119, 120, 131, 133, 145, 146, 149, 154, 165, 171, 212, 214, 222, 224, 238, 239], "ζ = 1/4*": [16, 17, 30, 43, 48, 57, 57, 61, 64, 65, 72, 75, 77, 87, 90, 94, 96, 98, 98, 107, 117, 118, 131, 133, 145, 146, 150, 153, 166, 171, 211, 212, 224, 225, 238, 239], "ζ = 1/2": [31, 31, 33, 33, 56, 56, 57, 57, 62, 62, 70, 70, 82, 82, 96, 96, 97, 97, 104, 104, 114, 114, 132, 132, 145, 145, 151, 151, 169, 169, 210, 210, 225, 225, 238, 238]}}, "density_of_states": {"bin_width_cm-1": 20, "percent_of_modes": [0, 2, 12, 19, 15, 11, 9, 10, 6, 2, 7, 2, 4, 1]}, "mean_frequency_cm-1": 118, "mean_frequency_by_element_cm-1": {"Ag": 85, "Ba": 82, "Y": 125, "Te": 102, "S": 209}, "debye_temperature_of_the_mean_frequency_K": 226, "widest_gap_cm-1": 0, "zero_point_energy_meV_per_atom": 21.9, "vibrational_free_energy_meV_per_atom": {"50 K": 21, "100 K": 14, "200 K": -13, "298 K": -52, "600 K": -215, "1000 K": -491}, "vibrational_entropy_J_per_K_mol_atoms": {"50 K": 7.1, "100 K": 18.1, "200 K": 33.1, "298 K": 42.5, "600 K": 59.7, "1000 K": 72.4}, "isochoric_heat_capacity_J_per_K_mol_atoms": {"50 K": 11.9, "100 K": 19.4, "200 K": 23.2, "298 K": 24.1, "600 K": 24.7, "1000 K": 24.9}, "isochoric_specific_heat_at_298_K_J_per_g_K": 0.233, "mean_on_site_force_constant_N_per_m": {"Ag": 57, "Ba": 60, "Y": 91, "Te": 88, "S": 87}, "rms_displacement_along_one_axis_at_298_K_Å": {"Ag": 0.126, "Ba": 0.105, "Y": 0.096, "Te": 0.097, "S": 0.1}, "rms_displacement_along_one_axis_at_0_K_Å": {"Ag": 0.047, "Ba": 0.041, "Y": 0.042, "Te": 0.039, "S": 0.054}, "rms_displacement_by_axis_at_298_K_Å": {"Ag": {"a": 0.134, "b": 0.125, "c": 0.12}, "Ba": {"a": 0.101, "b": 0.109, "c": 0.104}, "Y": {"a": 0.088, "b": 0.099, "c": 0.101}, "Te": {"a": 0.099, "b": 0.095, "c": 0.096}, "S": {"a": 0.094, "b": 0.108, "c": 0.096}}}, "ground_state": {"method": "r²SCAN+rVV10", "program": "dft", "energy_above_hull_meV_per_atom": 37, "magnetic_order": "none"}, "notes_on_the_results": {"notes": ["The zone's boundary is listed only where a wave doubles the cell. The softest mode there has 42% of its kinetic energy on Te, 22% on Ba, 18% on Ag and 13% on Y, and moves the atoms mostly along a.", "The spectrum has no gap wider than 6 cm⁻¹."]}, "run_times": {"this_property": ["r²SCAN+rVV10 single point (12 atoms, 96 k-points): 25 s on 4 vCPUs (AMD EPYC).", "r²SCAN+rVV10 single point, 55 runs: from 15 s (12 atoms, 96 k-points) to 44 s (24 atoms, 48 k-points) on 16 vCPUs (AMD EPYC), summing to 28 min.", "r²SCAN DFPT permittivity and Born charges with their ground state (12 atoms, 40 k-points, further k-points of its own for the field's response): 63 s on 16 vCPUs (AMD EPYC).", "phonopy, phonon spectrum and thermal properties from given force constants (12 atoms): 3 s on 4 vCPUs (AMD EPYC).", "phonopy, phonon density of states from given force constants (12 atoms): 2 s on 4 vCPUs (AMD EPYC).", "phonopy, phonon dispersion from given force constants (12 atoms): 4 s on 4 vCPUs (AMD EPYC).", "Together these used 7.7 vCPU-hours."]}}